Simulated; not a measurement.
{"formula": "Tl6MnI8", "space_group": "P-31m", "property": "orbital make-up of the electronic states", "method": {"name": "r²SCAN+U+rVV10 (U = 1.7 eV on Mn), with Löwdin's projections of the states", "program": "our DFT code", "known_error": "In our tests on eleven compounds of Cr to Ni, VASP's U, which acts on other orbitals than our DFT code's, gave the d states 1 to 9 points more of the valence edge, in one made the lowest empty state another band's, and moved the d states' centre up by up to 0.4 eV and the anion's p down by up to 0.6 in the five where those were compared, while another choice of orbitals often changes a share by 10 to 60% of itself."}, "notes": ["Our DFT code projects the states on free atoms' orbitals, made orthogonal by Löwdin's method, and our own script averages over energy, so counts and shares are approximate.", "A shell's centre is the mean energy of the middle 80% of its filled states, over all its element's atoms, and its marks are the means around their 10% and 90% points. Its count includes its share of the bonds, so a formally empty shell has one too.", "Energies are from the valence-band top, and states are counted down to −12 eV, or −17 for Tl 6s, Tl 6p and I 5p. A shell may have gaps between its marks, so its centre is a mean and needn't be a level. Weight in a distant band can pull a mark far out, and the centre too.", "The U lowers the filled states of the shell that it acts on and raises the empty ones, so these figures depend on its size.", "The shares of the highest filled and the lowest empty state are means over any states that are degenerate with them. Those within 0.3 eV can differ, since a flatter band nearby can outweigh that state.", "The rest of the states lies in shells that aren't named, such as most elements' outer s, or in no orbital, as between the atoms. Most metals' empty p shells aren't projected on, so their neighbours' counts and shares take in part of that weight.", "These states are calculated without spin–orbit coupling, which would split I 5p and Tl 6p.", "The remaining notes are on the crystal's structure and ground state.", "In our tests on five chlorides and bromides, the gap in r²SCAN with a U was up to 1.5 eV too narrow.", "With spin–orbit coupling a gap in r²SCAN+U+rVV10 is usually too narrow, so it needn't be nearer the real one than the gap without.", "r²SCAN+U+rVV10 can choose the wrong magnetic order, or give one to a crystal that really has none."], "caution": "The crystal's structure or ground state is in some doubt; see the notes after the results.", "structure": {"cell": {"a": 10.159, "c": 6.644}, "sites": [["Tl", "6k", 0.3816, 0, 0.2682], ["Mn", "1a", 0, 0, 0], ["I", "2d", "1/3", "2/3", 0.5], ["I", "6k", 0.2445, 0, 0.7617]], "relaxed_in": "r²SCAN+U+rVV10 (U = 1.7 eV on Mn)", "starting_structure": "a calculated one from the Alexandria database"}, "values": {"filled_shells": {"Tl 6s": {"electrons_per_atom": 1.9, "centre_eV": -4.06, "lower_mark_eV": -5.2, "upper_mark_eV": -0.6}, "Tl 6p": {"electrons_per_atom": 1.0, "centre_eV": null, "lower_mark_eV": null, "upper_mark_eV": -0.8}, "Mn 3d": {"electrons_per_atom": 5.3, "centre_eV": -3.89, "lower_mark_eV": -4.3, "upper_mark_eV": -2.1}, "I 5p": {"electrons_per_atom": 5.3, "centre_eV": -1.4, "lower_mark_eV": -3.5, "upper_mark_eV": -0.4}}, "shares_within_0.3_eV_of_the_valence_band_top_percent": {"I 5p": 79, "Tl 6s": 15, "Mn 3d": 2, "Tl 6p": 2, "the rest": 1}, "shares_within_0.3_eV_of_the_conduction_band_bottom_percent": {"Tl 6p": 59, "I 5p": 9, "Mn 3d": 2, "Tl 6s": 1, "the rest": 29}, "shares_of_the_highest_filled_state_percent": {"I 5p": 78, "Tl 6s": 16, "Mn 3d": 3, "Tl 6p": 1, "the rest": 1}, "shares_of_the_lowest_empty_state_percent": {"Tl 6p": 60, "I 5p": 6, "Tl 6s": 1, "the rest": 33}, "other_spins_edge_below_the_valence_band_top_eV": 0.16, "other_spins_edge_above_the_conduction_band_bottom_eV": 0.21, "top_and_bottom_have_opposite_spins": false}, "ground_state": {"method": "r²SCAN+U+rVV10", "program": "our DFT code", "energy_above_hull_meV_per_atom": 52, "magnetic_order": "ferromagnetic", "kind_of_order_is_decided_in_this_method": false}, "notes_on_the_results": {"notes": ["Part of Tl 6p lies far down, among the s bands, which pull its lower mark down to −11.8 eV, and can pull its centre too, which comes out at −3.48 eV, so neither is given as a value.", "The remaining notes are on the crystal's structure and ground state.", "The magnetic order is undecided, since the lowest states are too close to rank with confidence.", "The gap depends on the order: in r²SCAN+U+rVV10 and on the same k-points, another state, with opposed spins and no net moment, has a gap that is 0.17 eV wider."]}, "run_times": {"this_property": ["Our DFT code, r²SCAN+U+rVV10 single point with density of states (15 atoms, 36 k-points, 441-point k-mesh for the density of states, spin-polarised): 51 s on 16 vCPUs (AMD EPYC)."]}}